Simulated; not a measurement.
{"formula": "CuGa2AsSe2", "space_group": "Cmc2_1", "property": "electric field gradients and quadrupole couplings", "method": {"name": "r²SCAN", "program": "dft", "known_error": "In our tests on 74 crystals, 83 quadrupole couplings of various elements lay typically 10% from the measured ones, and within 25% four times in five, though small ones can be far off."}, "notes": ["The gradients are for atoms at rest. Vzz is the tensor's principal value of largest size. A coupling is the size of eQVzz/h, for the isotope's tabulated quadrupole moment Q (Stone, IAEA, INDC(NDS)-0833, 2021).", "The remaining notes are on the crystal's structure and ground state.", "r²SCAN puts Cu's and Ag's filled d levels too high, so such a compound's gap is typically 0.6 to 1.1 eV too narrow, and can close."], "caution": "Some of these results are doubtful; see the notes after them.", "values": {"sites": {"Cu": {"Vzz_1e21_V_per_m2": -3.72, "asymmetry": 0.86, "Vzz_axis": "at 34° to its shortest bond (to As)", "isotope": "63Cu", "quadrupole_coupling_size_MHz": 19.8, "highest_NQR_line_MHz": 11.0}, "Ga": {"Vzz_1e21_V_per_m2": -8.4, "asymmetry": 0.12, "isotope": "69Ga", "quadrupole_coupling_size_MHz": 34.7, "highest_NQR_line_MHz": 17.4}, "As": {"Vzz_1e21_V_per_m2": -19.4, "asymmetry": 0.38, "isotope": "75As", "quadrupole_coupling_size_MHz": 146, "highest_NQR_line_MHz": 74.6}, "Se": {"Vzz_1e21_V_per_m2": -13.9, "asymmetry": 0.19}}}, "structure": {"cell": {"a": 11.905, "b": 6.869, "c": 6.599}, "sites": [["Cu", "4a", 0, 0.1682, 0], ["Ga", "8b", 0.1553, 0.3238, 0.4846], ["As", "4a", 0, 0.1472, 0.3544], ["Se", "8b", 0.1669, 0.3335, 0.8659]], "relaxed_in": "r²SCAN", "starting_structure": "a calculated one from the Alexandria database"}, "ground_state": {"method": "r²SCAN", "program": "dft", "energy_above_hull_meV_per_atom": 99, "magnetic_order": "none"}, "notes_on_the_results": {"notes": ["By Löwdin's projections, Cu's d orbitals hold 9.79 electrons, and dxy + dx²−y² − (dxz + dyz)/2 − dz² is +0.01, with z along the axis of Vzz. These counts move charge from anions to cations, so they compare only between sites with like neighbours, and to about 0.03 electron. A positive imbalance makes Vzz more positive, but uneven p orbitals, which aren't counted, often outweigh it.", "Where the asymmetry is near 1, Vzz's sign and axis say little."]}, "run_times": {"this_property": ["r²SCAN single point with electric field gradients (12 atoms, 144 k-points): 29 s on 4 vCPUs (AMD EPYC).", "r²SCAN single point (12 atoms, 144 k-points): 39 s on 4 vCPUs (AMD EPYC).", "Together these used 4.5 vCPU-minutes."]}}